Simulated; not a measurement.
{"formula": "Ag5(SeO4)F2", "space_group": "Amm2", "property": "relaxed structure and formation energy", "method": {"name": "r²SCAN", "program": "dft", "known_error": "On oxides and halides in our tests, it missed measured formation enthalpies by 0.07 eV per atom and volumes by 1% on average. Its competing phases and elements may have used any of our builds. Put on one zero, their energies agreed within 0.13 meV per atom in nine of ten, but about one magnetic run in fifty ended in another state."}, "notes": ["DFT took every step of the relaxation. No distortion of lower symmetry was looked for, except any that an order of spins or orbitals brings, so the crystal may be unstable against one.", "The hull is built from a list of measured and predicted phases of these elements, in the same method. Most of those were relaxed by a learned potential and then loosely by DFT, which in a few left the potential's cell as it was.", "In our tests the cohesive energies of 22 transition metals missed by 0.4 eV per atom on average, and a compound carries its elements' errors in proportion.", "The states at the Fermi level are averaged over about 0.1 eV.", "A label such as Ag1 counts that element's sites, in the structure's order.", "The formation energy is relative to fcc Ag, trigonal Se, O₂ molecules and F₂ molecules.", "Our list of phases has no other structure of this formula, so none was compared."], "caution": "Some of these results are doubtful; see the notes after them.", "structure": {"cell": {"a": 6.571, "b": 10.768, "c": 5.31}, "sites": [["Ag", "2a", 0, 0, 0], ["Ag", "8f", 0.2769, 0.1901, 0.5032], ["Se", "2b", 0.5, 0, 0.0725], ["O", "4c", 0.2942, 0, 0.2637], ["O", "4e", 0.5, 0.1293, 0.8942], ["F", "4d", 0, 0.1874, 0.786]], "relaxed_in": "r²SCAN", "before_relaxation": {"source": "a calculated one from the Alexandria database", "space_group": "Amm2", "cell": {"a": 6.793, "b": 10.674, "c": 5.479}, "sites": [["Ag", "2a", 0, 0, 0], ["Ag", "8f", 0.274, 0.1926, 0.4634], ["Se", "2b", 0.5, 0, 0.0346], ["O", "4c", 0.2963, 0, 0.2279], ["O", "4e", 0.5, 0.1362, 0.8596], ["F", "4d", 0, 0.1742, 0.7257]]}}, "values": {"formation_energy_eV_per_atom": -0.597, "energy_above_hull_meV_per_atom": 125, "cohesive_energy_eV_per_atom": 3.1, "band_gap_eV": 0.0, "states_at_fermi_level_per_eV_per_atom": 0.07, "unenhanced_sommerfeld_coefficient_mJ_per_K2_per_mol_of_atoms": 0.18, "density_g_per_cm3": 6.37, "volume_Å3_per_atom": 15.66, "magnetic_order": "none", "dimensions_of_bonding": 3, "is_polar": true, "nearest_neighbours_Å": {"Se–O": 1.68, "Ag–F": 2.32}, "neighbours": {"Ag1": "2 F at 2.32 Å and 2 O at 2.39 Å [AgF₂O₂ tetrahedron, angles 107 to 121°]", "Ag2": "2 F at 2.36 and 2.53 Å, 3 O (1 at 2.41, 1 at 2.50 and 1 at 2.62 Å) and 3 Ag (1 at 2.93 and 2 at 2.95 Å)", "Se": "4 O (2 at 1.68 and 2 at 1.69 Å) [SeO₄ tetrahedron]", "O1": "1 Se at 1.69 Å and 3 Ag (1 at 2.39 and 2 at 2.41 Å)", "O2": "1 Se at 1.68 Å and 4 Ag (2 at 2.50 and 2 at 2.62 Å)", "F": "5 Ag (1 at 2.32, 2 at 2.36 and 2 at 2.53 Å)"}, "lowest_mixture_of_other_formulas": [{"formula": "Ag2SeO4", "space_group": "Fddd", "share_of_atoms": 0.583, "formation_energy_eV_per_atom": -0.54, "structure_is_from": "the Materials Project"}, {"formula": "Ag5F4", "space_group": "C2/m", "share_of_atoms": 0.25, "formation_energy_eV_per_atom": -1.064, "structure_is_from": "our own calculations"}, {"formula": "Ag2F", "space_group": "P-3m1", "share_of_atoms": 0.167, "formation_energy_eV_per_atom": -0.847, "structure_is_from": "the Materials Project"}], "energy_above_that_mixture_meV_per_atom": 125, "lower_form_from_a_second_start": {"space_group": "Amm2", "cell": {"a": 7.544, "b": 8.809, "c": 5.285}, "sites": [["Ag", "2a", 0, 0, 0], ["Ag", "8f", 0.2282, 0.1655, 0.6647], ["Se", "2b", 0.5, 0, 0.221], ["O", "4c", 0.3196, 0, 0.0408], ["O", "4e", 0.5, 0.3457, 0.9058], ["F", "4d", 0, 0.3289, 0.849]]}}, "notes_on_the_results": {"notes": ["Through its 2 O and 2 F, Ag1 shares corners with 12 Ag (Ag–F/O–Ag 103 to 109°) and 2 Se. Through its 3 O and 2 F, Ag2 shares edges with 4 Ag, and corners with 8 Ag (Ag–F/O–Ag 103 to 147°) and 3 Se. Through its 4 O, Se shares corners with 14 Ag.", "Started from a learned potential's guess instead, DFT relaxes the crystal into another form, with space group Amm2 and 14.63 Å³ per atom, which is 20 meV per atom lower, and which the energy above the hull doesn't count.", "Neighbours in that form: Ag1 has 2 F at 2.38 Å, 2 O at 2.42 Å and 4 Ag at 2.87 Å. Ag2 has 2 F at 2.40 and 2.45 Å, 3 O (1 at 2.47, 1 at 2.56 and 1 at 2.89 Å) and 4 Ag (1 at 2.87, 1 at 2.92 and 2 at 3.03 Å) [1 more O at 3.10 Å]. Se has 4 O (2 at 1.66 and 2 at 1.67 Å) [SeO₄ tetrahedron]. O1 has 1 Se at 1.66 Å and 3 Ag (1 at 2.42 and 2 at 2.56 Å). O2 has 1 Se at 1.67 Å and 4 Ag (2 at 2.47 and 2 at 2.89 Å). F has 5 Ag (1 at 2.38, 2 at 2.40 and 2 at 2.45 Å).", "The other values and the later notes are of the crystal, and not of that form.", "No lower state came from starting with parallel or opposed spins."]}, "run_times": {"relaxation_and_ground_state": ["The learned potential PET-MAD, first guess at the structure, which DFT may not use (12 atoms): 15 s on 4 vCPUs (AMD EPYC).", "r²SCAN single point, 18 runs: from 14 s (12 atoms, 96 k-points, light settings) to 83 s (12 atoms, 480 k-points) on 4 vCPUs (Intel Xeon), summing to 11 min.", "r²SCAN single point, 3 runs: from 7 s (24 atoms, 72 k-points, spin-polarised, light settings) to 15 s (12 atoms, 480 k-points) on 16 vCPUs, summing to 30 s.", "r²SCAN relaxation, 2 runs (12 atoms): 23 s (245 k-points, 7 steps) and 28 s (240 k-points, 6 steps) on 16 vCPUs (Intel Xeon).", "r²SCAN relaxation (12 atoms, 72 k-points, 6 steps): 44 s on 4 vCPUs (Intel Xeon).", "r²SCAN single point with band energies (12 atoms, 240 k-points, bands at 217 k-points): 33 s on 16 vCPUs (Intel Xeon).", "Together these used 80 vCPU-minutes."]}}